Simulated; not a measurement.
{"formula": "RbKV2Br8", "space_group": "R-3", "property": "band gap", "method": {"name": "HSE06, without phonons or spin–orbit coupling", "program": "dft", "known_error": "In our tests on 44 magnetic insulators of 3d metals, HSE06 missed the measured gap, mostly an edge of absorption, by 0.7 eV on average, and was usually too wide."}, "notes": ["The least direct gap is taken within one spin.", "HSE06's band edges were sought on its k-mesh, at points where the ground state's bands lie at or near their edges, and where its own levels pointed to a narrower gap. So a place that symmetry doesn't fix is usually taken from those bands, and is only rough.", "Excitations within a partly filled d shell can absorb light far below this gap.", "Coordinates of k are in the reciprocal axes of the conventional cell.", "The remaining notes are on the crystal's structure and ground state.", "r²SCAN+U+rVV10 can choose the wrong magnetic order, or give one to a crystal that really has none."], "caution": "The crystal's structure or ground state is in some doubt; see the notes after the results.", "values": {"band_gap_eV": 3.22, "gap_type": "indirect, but nearly direct", "valence_top_at": "zone-boundary point k = (0, 0.5, 1)", "conduction_bottom_at": "zone-boundary point k = (0, 0, 1.5)", "least_direct_gap_eV": 3.23, "least_direct_gap_at": "near k = (0, 0.46, 1.21)", "sizes_of_the_largest_moments_within_atomic_spheres_μB": {"V": 1.75}}, "structure": {"cell": {"a": 7.073, "c": 28.857}, "sites": [["Rb", "3a", 0, 0, 0], ["K", "3b", 0, 0, 0.5], ["V", "6c", 0, 0, 0.2567], ["Br", "6c", 0, 0, 0.3388], ["Br", "18f", 0.0104, 0.3897, 0.5635]], "relaxed_in": "r²SCAN+U+rVV10 (U = 1 eV on V)", "starting_structure": "a calculated one from the Alexandria database"}, "ground_state": {"method": "r²SCAN+U+rVV10", "program": "dft", "energy_above_hull_meV_per_atom": 81, "band_gap_eV": 2.06, "magnetic_order": "ferromagnetic", "kind_of_order_is_decided_in_this_method": false}, "notes_on_the_results": {"notes": ["Both edges belong to the majority spin.", "The remaining notes are on the crystal's structure and ground state.", "The magnetic order is undecided, since the lowest states are too close to rank with confidence.", "The gap depends on the order: in r²SCAN+U+rVV10 and on the same k-points, another state, with opposed spins and no net moment, has a gap that is 0.13 eV wider."]}, "run_times": {"this_property": ["HSE06 single point with band energies (12 atoms, 25 k-points, bands at 4 k-points, spin-polarised): 43 s on 16 vCPUs (Intel Xeon)."]}}